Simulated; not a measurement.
{"title": "A matched pair for the selective deposition of HfO₂: Hf(MeCp)₂Me(OMe), with butanal as the inhibitor, on W(110) and on Si₃N₄", "precursor": "Hf(MeCp)₂Me(OMe) [methoxo(methyl)bis(methylcyclopentadienyl)hafnium]", "inhibitor": "butanal", "co-reactant": "H₂O [water]", "series": ["Selective deposition: each precursor, after butanal, on two surfaces. The first is bare W(110), and the second is amorphous Si₃N₄ with 4.3 NH₂ and 4.3 NH per nm²", "Selective deposition: Hf(MeCp)₂Me(OMe) [methoxo(methyl)bis(methylcyclopentadienyl)hafnium], after each inhibitor, on two surfaces. The first is bare W(110), and the second is amorphous Si₃N₄ with 4.3 NH₂ and 4.3 NH per nm²"], "method": "Plane-wave PAW DFT, on periodic slabs. Learned potentials quenched any glass and proposed the poses and paths, and r²SCAN+rVV10 refined the lowest, so it gives the structures, bond lengths and charges. The other functionals' energies are single points on those structures, with hybrids only where the slab has a gap. A lower pose or path may exist, and only a few sorts of first reaction were searched. On a layer those were up to three sorts at what is left of the surface, and one attack on the inhibitor.", "known_errors": "Such calculations failed our test of whether they predict a measured selectivity. A kinetic rule, which we fixed beforehand, turned their energies into a call of growth on one surface, on the other, or with no selectivity. It was right for 22 of 50 published cases (44%), where always saying “no selectivity” is right for 25. Of the 25 selective cases it got 6 and had 3 backwards, and it called 9 of the other 25 selective. Where all the functionals agreed it was right for 19 of 38. On 24 further cases it got 11, as does that same guess. This tests the slabs, the energies and that rule together, and says nothing of any one energy's accuracy. The simpler comparisons of rates that are given here weren't tested themselves, and neither they nor the methods' agreement should be read as a forecast of whether or where a film grows. Each surface is one small, ideal patch, which is taken to stay as it is. A rate is that of the most reactive site that was found, however scarce, so a face with few such sites can seem as reactive as one with many. Steps, grain boundaries, dirt, later reactions, the precursor's decomposition in the gas and the growth of nuclei are left out, so a ratio of first steps' rates isn't a film's selectivity. This method's transition states missed our check against measurements: r²SCAN+rVV10 put 18 of 19, mostly of small molecules on silicon and metals, lower against the gas than experiments do, and was off by 0.38 eV on average (76% of their mean size, or 3.7 decades in a rate at 250 °C), and rev-vdW-DF2 by 0.30 eV (59%). A second check judged r²SCAN+rVV10's mean errors by pass marks that we fixed beforehand. Its measurements are mostly of small molecules, and its desorptions mostly of weakly bound ones, near 200 K. The 55 free-energy barriers to desorption from metals were 22% off, mostly too high, which passes, but is no better than guessing one value for all (rev-vdW-DF2 was 30% off, mostly too low, and misses). Without Au and Ag r²SCAN+rVV10's error is 32%, which would miss. The 31 on bare oxides and graphite were 18% off, which passes (rev-vdW-DF2 was 29% off, and misses). The 20 prefactors of desorption were 1.5 decades off, mostly too high, which only just passes, but is no better than guessing one value for all. The 16 free-energy barriers to a first reaction on metals were 26% off, mostly too low, which misses (rev-vdW-DF2 was 26% off, mostly too low, and misses). The 14 free-energy barriers to a layer's decomposition on metals were 51% off, mostly too high, which misses, and is no better than guessing one value for all (rev-vdW-DF2 was 50% off, and misses). The worst was four times too high, in a perfect layer that left its fragments no free site, and 3 more layers gave no value. The 10 chances that a precursor reacts at a collision were 4.2 decades off, too high in 8, which misses, and is no better than guessing one value for all (rev-vdW-DF2 was 4.0 decades off, too high in 8, and misses). About half of those references are our estimates from the dose that saturates a face, whereas the calculation is for its best site. The 12 chances that H₂ or CH₄ reacts at a collision with a metal were 1.6 decades off, too high in 12, which passes (rev-vdW-DF2 was 1.0 decades off, too high in 10, and passes). The 43 full layers' densities were 27% off, which misses. On metals the outcome was right for 42 of 43 molecules that react on heating, and 18 of 27 that leave whole, which misses. Another 5 of its slowest cases hadn't ended. No rate was checked for a precursor of Mo, Ru or Hf, on a native oxide, or for any precursor on a layer. The Si₃N₄ slab isn't in its lowest form. The values here count from the slab as it was prepared, unless they say otherwise.", "definitions": "Energies are electronic ones, in eV, with no zero-point term. A binding energy, a top and a reaction energy count from the surface and the molecule apart, and are negative where they lie lower. A reaction's top is its highest saddle, or what stands in for one, and its products may lie higher still. Its barrier is that top above the whole molecule's bound state, as it's given. No barrier was searched between that state and the gas or a path's start, so the desorption barrier is taken as the binding's size. A reaction's values are those of the site where its path was followed, and its product may lie lower at another. A table of the fastest reaction's rates takes each method's own fastest at each temperature. But on a layer each reaction's way in from the gas was followed too, and gives the top where it's the harder step. A layer's loss counts from the intact layer, with any co-reactant apart. It's that of one of the better-held molecules, so a weaker one may go sooner, and the last ones later. A method that has no value for it is given r²SCAN+rVV10's in the fates. Those and the uptakes are a freshly dosed layer's, before any co-reactant. A star marks what is bound to the surface, and ·H a molecule or ligand that has taken up a hydrogen.", "rates": {"about": "Rates are by transition-state theory, from each named method's energies on r²SCAN+rVV10's structures, with a value for each temperature. The spread is the range of the methods' logarithms. rev-vdW-DF2 and optB88-vdW are close kin, so their agreement shows little. Gases are ideal, with their translation, rigid rotation, symmetry number and spin. Calculated vibrations are r²SCAN+rVV10's harmonic ones, of the whole molecule and of the surface's light atoms that it engages. A small imaginary one counts as real, and any under 50 cm⁻¹ is raised to that. Estimated vibrations come from a rule of ours, which turns a gas's rigid motions into soft vibrations and is fitted to calculated ones, so their prefactors are only typical ones. On 919 calculated states, most of them outside that fit, it misses the free energy's thermal part by 12% on average (about 13-fold in a rate at 280 °C), and by far more with bulky ligands, so it's shifted to match a like calculated state where there is one. For a bulky precursor that is bonded or reacting on an insulator's layer, that shift instead comes from fits of ours to how tightly its structure is held, made on about 4,000 calculated states. With each face left out in turn, they miss those states' thermal part by 5% on average (about threefold in a rate at 250 °C). They're less sure in the most crowded states, and at a top that is no saddle. On a conductor's layer the same fits are used, and are less sure, since they were made on insulators. They're corrected there by half of their mean miss on the clean face, for that precursor or else for others. Every site is taken to cover 0.2 nm², to match the calculated one, to ignore its neighbours and to trap each molecule that strikes it while it's empty. Desorption follows from that by detailed balance. “At once” marks a constant over kT/h, about 10¹³ s⁻¹, where this theory fails and no spread is given. A reaction's rate is how fast an unreacted site is converted for good, if that were its only reaction. A product can fall back until its by-product leaves, or until a further step uses it up, which is assumed to take a second. Only the time that a site spends unreacted is counted, so a rate can exceed that step's. A layer's group that leaves as a molecule counts as lost only once it's in the gas. An H atom that splits off an arriving molecule on a metal is assumed not to return. The rate includes the wait for a molecule, so it can't exceed the collisions, and methods that all reach that limit may still differ on the barrier. Tunnelling, other conformers and a weakly bound molecule's free gliding are left out, so the spread isn't the whole error. These are single steps on an ideal face, and not rates of growth.", "celsius": [150, 250, 350], "pressures_Pa": {"precursor": 10, "inhibitor": 100, "co-reactant": 100}}, "surfaces": {"W(110)": {"is": "bare W(110)", "work_function_eV": {"r²SCAN+rVV10": 4.99}}, "Si₃N₄": {"is": "amorphous Si₃N₄ with 4.3 NH₂ and 4.3 NH per nm²", "note": "This is one patch of 1.2 nm² of one glass, whose sites differ from each other and from other patches'. Its top has tetrahedra that share an edge, which may be unusually reactive.", "slab's_band_edges_from_the_vacuum_eV": {"r²SCAN+rVV10": {"highest_filled": -4.53, "lowest_empty": -0.76}, "HSE06-D3(BJ)": {"highest_filled": -5.15, "lowest_empty": -0.75}}}}, "precursor_on_the_clean_surfaces": {"Si₃N₄": {"cell": "1.16 nm², 105 atoms before the gas, 1×1 k-points and 540 eV", "whole_molecule": {"held_by": "1 hydrogen bond between its O and the face's H", "shortest_distances_Å": {"its O to the face's H": 2.02}, "bader_charge_of_the_bound_molecule_e": 0.0, "binding_energy_eV": {"rev-vdW-DF2": -0.92, "optB88-vdW": -1.24, "HSE06-D3(BJ)": -1.2, "ωB97M-V": -1.17}, "vibrations": "calculated", "desorption": {"log10_prefactor_per_second_at_250_C": 19.7, "log10_rate_constant_per_second": {"r²SCAN+rVV10": [8.5, 10.7, 12.1], "rev-vdW-DF2": [10.1, 11.9, "at once"], "optB88-vdW": [6.3, 8.8, 10.6], "HSE06-D3(BJ)": [6.7, 9.2, 10.9], "ωB97M-V": [7.0, 9.5, 11.1], "spread": [3.1, null]}}}, "fastest_reaction_by_r²SCAN+rVV10_at_250_C": {"equation": "N–H* + Hf(MeCp)₂Me(OMe) → N–Hf(MeCp)₂Me* + MeOH", "sort": "exchange of its OMe with the face's N–H", "lengths_at_its_top_Å": {"N–H, parting": 1.39, "H–O, forming": 1.12, "Hf–N, forming": 2.31}, "reaction_energy_with_the_by_product_in_the_gas_eV": {"r²SCAN+rVV10": -0.12, "rev-vdW-DF2": -0.03, "optB88-vdW": -0.28, "HSE06-D3(BJ)": -0.44, "ωB97M-V": -0.35, "spread": "0.41 eV (342%)"}, "desorption_barrier_of_the_by_product_eV": {"r²SCAN+rVV10": 0.32, "rev-vdW-DF2": 0.24, "optB88-vdW": 0.33, "HSE06-D3(BJ)": 0.27, "ωB97M-V": 0.28, "spread": "0.09 eV (28%)"}, "vibrations": "calculated", "log10_prefactor_per_second_at_250_C": 10.8}, "other_reactions": [{"equation": "N–H* + Hf(MeCp)₂Me(OMe) → N–Hf(MeCp)₂(OMe)* + CH₄", "r²SCAN+rVV10": {"reaction_energy_with_the_by_product_in_the_gas_eV": -1.95}}]}}, "inhibitor_on_the_clean_surfaces": {"W(110)": {"whole_molecule": {"held_by": "2 bonds between its O and the face's W and 4 bonds between its C and the face's W", "shortest_distances_Å": {"its O to the face's W": 2.07, "its C to the face's W": 2.24}, "its_most_stretched_bond": "C–O, by 20%", "bader_charge_of_the_bound_molecule_e": -1.05, "binding_energy_eV": {"r²SCAN+rVV10": -2.76, "rev-vdW-DF2": -2.35, "optB88-vdW": -2.26, "spread": "0.50 eV (18%)"}, "vibrations": "calculated", "desorption": {"log10_prefactor_per_second_at_250_C": 18.8, "log10_rate_constant_per_second": {"r²SCAN+rVV10": [-13.9, -7.7, -3.4], "rev-vdW-DF2": [-9.1, -0.2], "optB88-vdW": [-8.0, -2.9, 0.6]}}}, "fastest_reaction_by_r²SCAN+rVV10_at_250_C": {"equation": "butanal → C₄H₇O* + H*, by C–H scission", "doubts": ["Some of these results are doubtful; see the notes after them."], "sort": "scission of one of its C–H bonds", "lengths_at_its_top_Å": {"C–H, parting": 1.56}, "bader_charge_of_the_gas's_atoms_at_its_end_e": -1.64, "barrier_eV": {"r²SCAN+rVV10": 0.34, "rev-vdW-DF2": 0.33, "optB88-vdW": 0.36, "spread": "0.03 eV (9%)"}, "vibrations": "calculated", "log10_prefactor_per_second_at_250_C": 13.2, "notes_on_the_results": {"doubts": ["By r²SCAN+rVV10 at 250 °C its H could return within a second, so its rate holds only if that H is carried off.", "Its reaction energy is that of a lower form of the product, to which no way was calculated."]}}, "log10_rate_of_the_fastest_reaction_per_site_per_second": {"r²SCAN+rVV10": [5.5, 5.4, 5.4], "rev-vdW-DF2": [5.5, 5.4, 5.4], "optB88-vdW": [5.5, 5.4, 5.4], "spread": [0.0, 0.0, 0.0]}}, "Si₃N₄": {"cell": "1.16 nm², 105 atoms before the gas, 1×1 k-points and 540 eV", "whole_molecule": {"held_by": "1 hydrogen bond between its O and the face's H", "shortest_distances_Å": {"its O to the face's H": 2.05}, "bader_charge_of_the_bound_molecule_e": -0.04, "binding_energy_eV": {"r²SCAN+rVV10": -0.71, "rev-vdW-DF2": -0.63, "optB88-vdW": -0.8, "HSE06-D3(BJ)": -0.74, "ωB97M-V": -0.75, "spread": "0.17 eV (24%)"}, "vibrations": "calculated", "desorption": {"log10_prefactor_per_second_at_250_C": 17.0, "log10_rate_constant_per_second": {"r²SCAN+rVV10": [9.8, 11.2, 12.1], "rev-vdW-DF2": [10.9, 12.0, 12.8], "optB88-vdW": [8.8, 10.4, 11.4], "HSE06-D3(BJ)": [9.5, 11.0, 11.9], "ωB97M-V": [9.4, 10.9, 11.8], "spread": [2.1, 1.6, 1.4]}}}, "fastest_reaction_by_r²SCAN+rVV10_at_250_C": {"equation": "butanal → C₄H₈O*, with new covalent bonds", "sort": "a reaction in which the face's Si–N bond parts", "lengths_at_its_top_Å": {"Si–N, parting": 1.89, "O–Si, forming": 2.53, "C–N, forming": 1.55}, "bader_charge_of_the_gas's_atoms_at_its_end_e": -0.49, "barrier_eV": {"r²SCAN+rVV10": 0.79, "rev-vdW-DF2": 0.74, "optB88-vdW": 0.89, "HSE06-D3(BJ)": 0.79, "ωB97M-V": 0.89, "spread": "0.15 eV (19%)"}, "vibrations": "calculated", "log10_prefactor_per_second_at_250_C": 11.2}, "log10_rate_of_the_fastest_reaction_per_site_per_second": {"r²SCAN+rVV10": [-2.8, -2.4, -2.2], "rev-vdW-DF2": [-3.2, -2.7, -3.0], "optB88-vdW": [-2.9, -2.5, -2.5], "HSE06-D3(BJ)": [-2.5, -2.1, -2.0], "ωB97M-V": [-3.5, -2.9, -2.6], "spread": [1.0, 0.8, 1.0]}, "other_reactions": [{"equation": "N–H* + butanal → N–(butanal·H)* (one of its paths)", "doubts": ["Some of these results are doubtful; see the notes after them."], "notes_on_the_results": {"doubts": ["At 250 °C its product mostly falls back.", "A neighbouring proton served, and at the path's end its group hasn't got the reacting group's own in return.", "Its reaction energy is that of a lower form of the product, to which no way was calculated."]}}, {"equation": "N–H* + butanal → N–(butanal·H)* (one of its paths)", "doubts": ["Some of these results are doubtful; see the notes after them."], "notes_on_the_results": {"doubts": ["Its reaction energy is that of a lower form of the product, to which no way was calculated."]}}, {"equation": "NH₂* + butanal → N=C₄H₈* + H₂O"}]}}, "inhibitor_layers": {"W(110)": {"form": "a layer of C₄H₇O from butanal, held by O–W and C–W bonds (butanal → C₄H₇O* + ½ H₂)", "height_Å": 5.2, "bonds_to_the_face": {"C–W": {"mean_Å": 2.38}, "O–W": {"for_each_molecule": 1.5, "mean_Å": 2.09}}, "share_of_the_face_hidden_from_above": 0.92, "widest_opening_from_above_Å": 1.2, "widest_opening_with_one_missing_Å": 2.7, "energy_of_adding_the_first_eV": {"r²SCAN+rVV10": -2.32, "rev-vdW-DF2": -2.05, "optB88-vdW": -1.98, "spread": "0.34 eV (15%)"}, "loss_by_H₂O": {"equation": "C₄H₇O* + H₂O → butanal + OH*", "doubts": ["Some of these results are doubtful; see the notes after them."], "top_eV": {"r²SCAN+rVV10": 0.64, "rev-vdW-DF2": 0.76, "optB88-vdW": 0.74, "spread": "0.12 eV (19%)"}, "reaction_energy_with_the_by_product_in_the_gas_eV": {"r²SCAN+rVV10": 1.0, "rev-vdW-DF2": 0.95, "optB88-vdW": 0.92, "spread": "0.08 eV (8%)"}, "vibrations": "calculated", "log10_rate_per_molecule_per_second": {"r²SCAN+rVV10": [-6.5, -5.0], "rev-vdW-DF2": [-7.9, -6.1, -4.9], "optB88-vdW": [-7.7, -4.8]}, "notes_on_the_results": {"doubts": ["A stretch of its way has no located saddle, and a higher one may lie there.", "The layer is crowded, in that its weakest molecule gains 0.4 eV less than a lone one in r²SCAN+rVV10. Any one molecule's loss can relieve that, so a fast loss may only thin the layer."]}}}, "Si₃N₄": {"doubts": ["Some of these results are doubtful; see the notes after them."], "height_Å": 5.4, "bonds_to_the_face": {"C–N": {"mean_Å": 1.43}, "O–Si": {"mean_Å": 1.67}}, "face's_protons_left_in_the_cell": {"N–H": 15}, "energy_of_adding_the_first_eV": {"r²SCAN+rVV10": -1.64, "rev-vdW-DF2": -1.47, "optB88-vdW": -1.55, "HSE06-D3(BJ)": -1.67, "ωB97M-V": -1.63, "spread": "0.20 eV (12%)"}, "notes_on_the_results": {"doubts": ["By r²SCAN+rVV10 this form wouldn't be taken up in 100 s at 100 Pa and then stay for a second, between 100 and 300 °C, so the layer may not form.", "The layer that we call full hides 18% of the face, not counting the face's own groups, and has an opening 9.6 Å wide. One more molecule can be added, and only our criterion on its energy stops the layer there."]}}}, "precursor_on_a_full_layer": {"W(110)": {"whole_molecule": {"held_by": "no bond or hydrogen bond, going by distances", "shortest_distances_Å": {"its H to an inhibitor's H": 2.1}, "height_of_its_Hf_above_the_undisturbed_layer's_highest_heavy_atom_Å": 2.9, "bader_charge_of_the_bound_molecule_e": 0.01, "binding_energy_eV": {"r²SCAN+rVV10": -0.78, "rev-vdW-DF2": -0.62, "optB88-vdW": -0.95, "spread": "0.33 eV (42%)"}, "vibrations": "estimated", "desorption": {"log10_prefactor_per_second_at_250_C": 18.8, "log10_rate_constant_per_second": {"r²SCAN+rVV10": [10.8, 12.4, "at once"], "rev-vdW-DF2": [12.7, "at once", "at once"], "optB88-vdW": [8.8, 10.7, 12.0], "spread": [3.9, null, null]}}}, "fastest_reaction_by_r²SCAN+rVV10_at_250_C": {"equation": "Hf(MeCp)₂Me(OMe) → C₁₄H₁₉HfO* + H*, by C–H scission", "doubts": ["Some of these results are doubtful; see the notes after them."], "sort": "scission of one of its C–H bonds", "lengths_at_its_top_Å": {"C–H, parting": 2.03}, "barrier_eV": {"r²SCAN+rVV10": 1.99, "rev-vdW-DF2": 2.01, "optB88-vdW": 2.05, "spread": "0.06 eV (3%)"}, "reaction_energy_eV": {"r²SCAN+rVV10": 0.25, "rev-vdW-DF2": 0.51, "optB88-vdW": 0.21, "spread": "0.30 eV (120%)"}, "vibrations": "estimated", "log10_prefactor_per_second_at_250_C": 10.4, "notes_on_the_results": {"doubts": ["By r²SCAN+rVV10 at 250 °C its H could return within a second, so its rate holds only if that H is carried off.", "Its product has a HfC₁₄H₁₉O with no bond to the face or the layer. Whether that would stay wasn't calculated."]}}, "log10_rate_of_the_fastest_reaction_per_site_per_second": {"r²SCAN+rVV10": [-17.6, -15.1, -13.4], "rev-vdW-DF2": [-19.5, -16.7, -14.7], "optB88-vdW": [-16.2, -13.9, -12.4], "spread": [3.3, 2.8, 2.3]}, "other_reactions": [{"equation": "Hf(MeCp)₂Me(OMe) → Hf(MeCp)₂(OMe)* + Me*", "doubts": ["Some of these results are doubtful; see the notes after them."], "r²SCAN+rVV10": {"reaction_energy_eV": 1.2}, "notes_on_the_results": {"doubts": ["At 250 °C its product mostly falls back.", "Its saddle wasn't followed down to the reactants and the products."]}}]}, "Si₃N₄": {"note": "These take the layer as given, though r²SCAN+rVV10 doesn't show it to stay at 150 or 250 or 350 °C.", "cell": "1.16 nm², with 118 atoms in the slab and its layer, 1×1 k-points and a cutoff of 540 eV", "whole_molecule": {"held_by": "no bond or hydrogen bond, going by distances", "shortest_distances_Å": {"its H to the face's H": 2.03}, "height_of_its_Hf_above_the_undisturbed_layer's_highest_heavy_atom_Å": -1.3, "bader_charge_of_the_bound_molecule_e": -0.01, "binding_energy_eV": {"r²SCAN+rVV10": -1.07, "rev-vdW-DF2": -0.99, "optB88-vdW": -1.4, "HSE06-D3(BJ)": -1.21, "ωB97M-V": -1.25, "spread": "0.41 eV (38%)"}, "vibrations": "estimated", "desorption": {"log10_prefactor_per_second_at_250_C": 18.8, "log10_rate_constant_per_second": {"r²SCAN+rVV10": [7.3, 9.5, 11.0], "rev-vdW-DF2": [8.3, 10.4, 11.7], "optB88-vdW": [3.4, 6.3, 8.3], "HSE06-D3(BJ)": [5.7, 8.2, 9.9], "ωB97M-V": [5.2, 7.8, 9.6], "spread": [4.9, 4.1, 3.4]}}}, "fastest_reaction_by_r²SCAN+rVV10_at_250_C": {"equation": "N–H* + Hf(MeCp)₂Me(OMe) → N–Hf(MeCp)₂(OMe)* + CH₄", "sort": "exchange of its Me with the face's N–H", "lengths_at_its_top_Å": {"N–H, parting": 1.29, "Hf–C, parting": 2.66, "H–C, forming": 1.38, "Hf–N, forming": 2.33}, "barrier_eV": {"rev-vdW-DF2": 1.09, "optB88-vdW": 1.12, "HSE06-D3(BJ)": 1.08, "ωB97M-V": 1.17}, "reaction_energy_with_the_by_product_in_the_gas_eV": {"r²SCAN+rVV10": -1.76, "rev-vdW-DF2": -1.63, "optB88-vdW": -1.99, "HSE06-D3(BJ)": -1.92, "ωB97M-V": -1.93, "spread": "0.36 eV (20%)"}, "desorption_barrier_of_the_by_product_eV": {"r²SCAN+rVV10": 0.09, "rev-vdW-DF2": 0.03, "optB88-vdW": 0.13, "HSE06-D3(BJ)": 0.09, "ωB97M-V": 0.18, "spread": "0.15 eV"}, "vibrations": "calculated and estimated", "log10_prefactor_per_second_at_250_C": 10.9}, "log10_rate_of_the_fastest_reaction_per_site_per_second": {"rev-vdW-DF2": [-5.2, -5.0, -4.8], "optB88-vdW": [-1.4, -1.3, -1.7], "HSE06-D3(BJ)": [-2.5, -2.8, -3.0], "ωB97M-V": [-3.1, -3.3, -3.4]}, "other_reactions": [{"equation": "N–H* + Hf(MeCp)₂Me(OMe) → N–Hf(MeCp)₂Me* + MeOH", "r²SCAN+rVV10": {"reaction_energy_with_the_by_product_in_the_gas_eV": 0.12}}]}}, "precursor_on_a_layer_with_one_molecule_missing": {"W(110)": {"whole_molecule": {"held_by": "no bond or hydrogen bond, going by distances", "shortest_distances_Å": {"its C to an inhibitor's H": 2.47}, "height_of_its_Hf_above_the_undisturbed_layer's_highest_heavy_atom_Å": 1.3, "bader_charge_of_the_bound_molecule_e": 0.01, "binding_energy_eV": {"r²SCAN+rVV10": -1.12, "rev-vdW-DF2": -0.95, "optB88-vdW": -1.31, "spread": "0.36 eV (32%)"}, "vibrations": "estimated", "desorption": {"log10_prefactor_per_second_at_250_C": 18.8, "log10_rate_constant_per_second": {"r²SCAN+rVV10": [6.7, 9.0, 10.6], "rev-vdW-DF2": [8.8, 10.7, 12.0], "optB88-vdW": [4.4, 7.2, 9.0], "spread": [4.4, 3.5, 3.0]}}}, "fastest_reaction_by_r²SCAN+rVV10_at_250_C": {"equation": "Hf(MeCp)₂Me(OMe) → C₁₄H₁₉HfO* + H*, by C–H scission", "doubts": ["Some of these results are doubtful; see the notes after them."], "sort": "scission of one of its C–H bonds", "lengths_at_its_top_Å": {"C–H, parting": 1.53}, "barrier_eV": {"r²SCAN+rVV10": 1.22, "rev-vdW-DF2": 1.28, "optB88-vdW": 1.4, "spread": "0.18 eV (15%)"}, "top_eV": {"r²SCAN+rVV10": 0.09, "rev-vdW-DF2": 0.34, "optB88-vdW": 0.09, "spread": "0.25 eV"}, "reaction_energy_eV": {"r²SCAN+rVV10": -0.64, "rev-vdW-DF2": -0.25, "optB88-vdW": -0.51, "spread": "0.39 eV (61%)"}, "vibrations": "estimated", "log10_prefactor_per_second_at_250_C": 10.4, "notes_on_the_results": {"doubts": ["By r²SCAN+rVV10 at 250 °C its H could return within a second, so its rate holds only if that H is carried off."]}}, "log10_rate_of_the_fastest_reaction_per_site_per_second": {"r²SCAN+rVV10": [-4.3, -4.3, -4.3], "rev-vdW-DF2": [-7.2, -6.7, -6.3], "optB88-vdW": [-4.4, -4.3, -4.3], "spread": [2.9, 2.4, 2.0]}}, "Si₃N₄": "The cell holds one molecule, so this is the clean surface."}, "comparison": {"about": "These are calculated steps on ideal slabs, and no forecast of whether or where a film grows, even where the methods agree. A rule that we built on such steps called 22 of 50 published cases of selective deposition rightly (44%), where always saying “no selectivity” gets 25. What follows comes from the same states as the rates above. The precursor's uptake is how often an empty site gains it for at least a second. Where the bound molecule stays that long, every collision is assumed to count, less any that a calculated saddle before that state turns back. Otherwise it's the collisions times the chance of its likeliest reaction that leaves its central atom there. It has a range where a product can fall back or carry that atom off, or where the whole molecule, if it ignored its neighbours, would fill most sites but leaves within a second, as the further step that uses that state up takes a second or no time. Where r²SCAN+rVV10 has a by-product leave within that second, its calculated exit is the further step, and gives no range. By our own criterion the inhibitor stays where a lone molecule takes the layer's form within 100 s at 100 Pa, and then can't return to the gas within a second. A form that loses an H to a metal, or an acidic one to a bare metallic nitride's N or a metal's adsorbed O (whose hop to the metal is assumed), stays instead unless it's over 0.2 eV uphill in free energy, with that H adsorbed or gone as H₂ at 0.1 Pa, and always where we lack the H's energy. The layer is then taken to be complete, unless heat removes one of its molecules, or takes one over the top of a scission on a metal (other than a β hydrogen's), within a second, which may only thin it, and the precursor then has no rate. Nor has it where a form that wouldn't last crosses such a top, or loses one of two fragments other than H, sooner than it returns to the gas. Otherwise, where no form stays the surface is taken to be clean, though a few molecules may still break there, and where only another form does, whose layer wasn't calculated, the precursor has no rate. A layer is full by our own cut-off on what a further molecule gains, and a missing molecule's site is as it was before the inhibitor came. Further bonds, cross-links and reactions of a molecule's leftover ligands are left out, and only a few sorts of loss were searched. A form that has given off a by-product is assumed not to return, though on a hydroxylated oxide it might, by taking a neighbouring OH's proton.", "the_inhibitor's_fate": {"W(110)": {"note": "These leave out its decomposition, which has no calculated rate.", "r²SCAN+rVV10": ["stays unless it decomposes", "stays unless it decomposes", "stays unless it decomposes"], "rev-vdW-DF2": ["stays unless it decomposes", "stays unless it decomposes", "stays unless it decomposes"], "optB88-vdW": ["stays unless it decomposes", "stays unless it decomposes", "stays unless it decomposes"]}, "Si₃N₄": {"note": "These leave out its decomposition, which has no calculated rate.", "r²SCAN+rVV10": ["reacts too slowly to stay", "reacts too slowly to stay", "reacts too slowly to stay"], "rev-vdW-DF2": ["reacts too slowly to stay", "reacts too slowly to stay", "doesn't stay"], "optB88-vdW": ["reacts too slowly to stay", "reacts too slowly to stay", "doesn't stay"], "HSE06-D3(BJ)": ["reacts too slowly to stay", "reacts too slowly to stay", "stays"], "ωB97M-V": ["reacts too slowly to stay", "reacts too slowly to stay", "reacts too slowly to stay"]}}, "log10_of_the_precursor's_uptake_on_W(110)_over_that_on_Si₃N₄": {"without the inhibitor": {"r²SCAN+rVV10": [8.5, 8.6, 8.6], "rev-vdW-DF2": [10.3, 10.1, 9.9], "optB88-vdW": [6.7, 7.1, 7.4], "spread": [3.0, 2.5]}}, "at_250_C": {"the inhibitor": "By r²SCAN+rVV10, on W(110) the inhibitor stays unless it decomposes, and on Si₃N₄ it reacts too slowly to stay. On W(110) no rate is given for the layer's loss by heat. On Si₃N₄ the inhibitor would react in about 10^2.4 s, so a longer dose or a slightly lower barrier would leave some of it.", "without the inhibitor": "By r²SCAN+rVV10, on W(110) the precursor binds by 3.1 eV and stays, and is assumed to be taken up at every collision, which is an upper limit, as any barrier on its way in is left out. On W(110) its bound state already has a bond far longer than in the gas, and so is partly reacted. On Si₃N₄ the precursor is taken up by reacting (N–H* + Hf(MeCp)₂Me(OMe) → N–Hf(MeCp)₂Me* + MeOH), at about 10^-5 s⁻¹. Its calculated uptake is at least tenfold faster on W(110) by all 3 methods."}}, "run_times": {"about": "Measured hours of all the calculations that this pair draws on, most of which other records share. A card is a GPU.", "programs": ["dft", "dft", "PET-MAD-S 1.6.0", "simple-dftd3 1.7"], "r²SCAN+rVV10": {"core_hours": 1576.08, "card_hours": 0.62}, "rev-vdW-DF2": {"core_hours": 166.84}, "optB88-vdW": {"core_hours": 193.69}, "HSE06-D3(BJ)": {"core_hours": 18.84, "card_hours": 0.14}, "ωB97M-V": {"core_hours": 42.9, "card_hours": 0.26}, "searches, and other runs": {"core_hours": 575.22, "card_hours": 0.33}}}